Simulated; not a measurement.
{"formula": "Hf3CoBi", "space_group": "P2_1/m", "property": "orbital make-up of the electronic states", "method": {"name": "r²SCAN, with Löwdin's projections of the states", "program": "our DFT code", "known_error": "In our tests on 61 crystals, our DFT code and VASP agreed within 0.05 eV on a centre and 1 point on a share nine times in ten, but another choice of orbitals often changes a share by 10 to 60% of itself, and typically moves a centre by 0.1 eV, or by 0.3 for an early metal's d and 0.7 for a metal's p."}, "notes": ["Our DFT code projects the states on free atoms' orbitals, made orthogonal by Löwdin's method, and our own script averages over energy, so counts and shares are approximate.", "A shell's centre is the mean energy of the middle 80% of its filled states, over all its element's atoms, and its marks are the means around their 10% and 90% points. Its count includes its share of the bonds, so a formally empty shell has one too.", "Energies are from the Fermi level, and states are counted down to −12 eV, or −17 for Hf 5d, Bi 6s and Bi 6p. A shell may have gaps between its marks, so its centre is a mean and needn't be a level. Weight in a distant band can pull a mark far out, and the centre too.", "Densities of states are of both spins, and are converged to about 5%, except beside narrow peaks and in dips. Those at the Fermi level are averaged over about 0.1 eV, so beside a steep edge they take in its tail.", "The rest of the states lies in shells that aren't named, such as most elements' outer s, or in no orbital, as between the atoms. Most metals' empty p shells aren't projected on, so their neighbours' counts and shares take in part of that weight.", "These states are calculated without spin–orbit coupling, which would split Bi 6p and Hf 5d.", "The remaining notes are on the crystal's structure and ground state.", "r²SCAN puts the magnetic metals Cr, Fe and Co too low in energy beside many of their compounds, so one that has been made can seem unstable, most of all where that element is among its competing phases."], "structure": {"cell": {"a": 7.636, "b": 3.925, "c": 7.652, "beta": 115.15}, "sites": [["Hf", "2e", 0.023, 0.25, 0.2131], ["Hf", "2e", 0.3261, 0.25, 0.9163], ["Hf", "2e", 0.6978, 0.25, 0.4084], ["Co", "2e", 0.0745, 0.25, 0.5872], ["Bi", "2e", 0.6669, 0.25, 0.7885]], "relaxed_in": "r²SCAN", "starting_structure": "a calculated one from the Alexandria database"}, "values": {"filled_shells": {"Hf 5d": {"electrons_per_atom": 3.1, "centre_eV": -2.02, "lower_mark_eV": -4.7, "upper_mark_eV": -0.3}, "Co 3d": {"electrons_per_atom": 7.9, "centre_eV": -2.14, "lower_mark_eV": -3.4, "upper_mark_eV": -0.8}, "Bi 6s": {"electrons_per_atom": 1.6, "centre_eV": -11.79, "lower_mark_eV": -12.4, "upper_mark_eV": -8.8}, "Bi 6p": {"electrons_per_atom": 3.6, "centre_eV": -3.49, "lower_mark_eV": -5.4, "upper_mark_eV": -1.4}}, "states_at_the_fermi_level_per_eV_per_atom": 0.66, "mean_states_per_eV_per_atom_in_ranges_from_the_fermi_level": {"−1.5 to 0 eV": 0.91, "−0.3 to 0 eV": 0.88, "0 to 0.3 eV": 0.85, "0 to 1.5 eV": 0.71}, "shares_at_the_fermi_level_percent": {"Hf 5d": 71, "Co 3d": 14, "Bi 6p": 4, "the rest": 10}, "states_at_the_fermi_level_per_eV_per_atom_of_its_element": {"Hf 5d": 0.79, "Co 3d": 0.48, "Bi 6s": 0.015, "Bi 6p": 0.14}}, "ground_state": {"method": "r²SCAN", "program": "our DFT code", "energy_above_hull_meV_per_atom": 86, "magnetic_order": "none"}, "notes_on_the_results": {"notes": ["Within 1.5 eV of the Fermi level the density of states, per eV and atom and averaged over about 0.1 eV, is highest (1.22) at the lower end of that range. Within 1.5 eV of the Fermi level it is lowest (0.45) at the upper end of that range."]}, "run_times": {"this_property": ["Our DFT code, r²SCAN single point with density of states (10 atoms, 225 k-points, 1,700-point k-mesh for the density of states): 2.2 min on 16 vCPUs (Intel Xeon)."]}}